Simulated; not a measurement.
{"formula": "CsMnInF6", "space_group": "Imma", "property": "effective masses", "method": {"name": "r²SCAN+U without spin–orbit coupling or phonons, as the bare bands' conductivity masses, averaged over each edge's carriers at 300 K", "program": "The DFT code and BoltzTraP2 26.3.1"}, "notes": ["A carrier's mass is the harmonic mean over directions.", "The distance to the next band is the least at one k-point, among the states within 0.1 eV of the edge.", "Spin–orbit coupling on its heavy atoms can change the masses markedly.", "The moments are held in their order, which a real crystal may have lost at 300 K. Another order, even of nearly the same energy, can halve or double a heavy mass.", "Values are capped at 50 mₑ. A heavier mass is only rough, and the interpolation's noise can make it far too light.", "These masses can depend strongly on the U, and with the same U two codes differed by a quarter in one of our tests. Real carriers in such a crystal may hop as small polarons, which are left out.", "Coordinates of k are in the reciprocal axes of the conventional cell.", "The remaining notes are on the crystal's structure and ground state.", "In our tests on five chlorides and bromides, the gap in r²SCAN with a U was up to 1.5 eV too narrow. We have tested no fluoride, whose gap may be several eV too narrow.", "r²SCAN+U can choose the wrong magnetic order, or give one to a crystal that really has none."], "caution": "Some of these results are doubtful; see the notes after them.", "structure": {"cell": {"a": 7.615, "b": 7.856, "c": 11.029}, "sites": [["Cs", "4e", 0, 0.25, 0.5964], ["Mn", "4c", 0.25, 0.25, 0.25], ["In", "4a", 0, 0, 0], ["F", "4e", 0, 0.25, 0.3197], ["F", "4e", 0, 0.25, 0.9302], ["F", "16j", 0.1982, 0.0539, 0.1209]], "relaxed_in": "r²SCAN+U (U = 1.7 eV on Mn)", "starting_structure": "a calculated one from the Alexandria database"}, "values": {"electron_mass_mₑ": 0.61, "electron_masses_by_direction_mₑ": {"along b": 0.57, "along a": 0.62, "along c": 0.64}, "electron_density_of_states_mass_mₑ": 0.6, "effective_density_of_conduction_states_at_300_K_per_cm3": 1.2e+19, "conduction_bottom_at": "Γ", "distance_to_the_next_conduction_band_of_its_spin_eV": 2.5, "hole_mass_mₑ": 34, "hole_masses_by_direction_mₑ": {"along a": 16, "along b": "over 50", "along c": "over 50"}, "hole_density_of_states_mass_mₑ": 18, "effective_density_of_valence_states_at_300_K_per_cm3": 1.8e+21, "valence_top_at": "near k = (0.5, 0.25, 0.5)", "distance_to_the_next_valence_band_of_its_spin_eV": 0.37}, "ground_state": {"method": "r²SCAN+U", "program": "dft", "energy_above_hull_meV_per_atom": 0, "magnetic_order": "antiferromagnetic"}, "notes_on_the_results": {"notes": ["Holes, whose edge lies at a point near k = (0.5, 0.25, 0.5): 15.9 mₑ along a, 67 along b and 86 along c, with a harmonic mean of 33.6. Their density-of-states mass, with all bands and valleys, is 17.6 mₑ. At the edge's own wavevector, the next band of its spin lies 0.51 eV lower. Among the states within 0.1 eV of the edge, that vertical distance falls to about 0.37 eV."], "on_the_method": {"known_error": "We have no test on magnets or on bands as narrow as its holes', whose masses depend strongly on the functional and the U, and whose real carriers often hop as small polarons."}}, "run_times": {"this_property": ["r²SCAN+U single point with band energies, 6 runs (18 atoms, 5×5×5 k-mesh, spin-polarised): from 32 s (bands at 57 k-points) to 88 s (bands at 137 k-points) on 16 vCPUs (Intel Xeon), summing to 5.9 min.", "BoltzTraP2, band interpolation and Boltzmann transport (18 atoms, 6 bands, 308 irreducible k-points): 5 s on 4 vCPUs (Intel Xeon).", "Together these used 95 vCPU-minutes."]}}